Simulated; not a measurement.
{"formula": "NiPo", "space_group": "P6_3/mmc", "property": "relaxed structure and formation energy", "method": {"name": "r²SCAN", "program": "our DFT code", "known_error": "On compounds other than oxides and halides in our tests, it missed measured formation enthalpies by 0.06 eV per atom and volumes by 1.6% on average."}, "notes": ["DFT took every step of the relaxation. No distortion of lower symmetry was looked for, except any that an order of spins or orbitals brings, so the crystal may be unstable against one.", "The values with spin–orbit coupling rest on a further run, with no atom moved. All the others leave it out. In our tests on six compounds, our DFT code and VASP differed by 0.01 eV per atom on average in the coupling's effect on the formation energy.", "The hull is built from a list of measured and predicted phases of these elements, in the same method. Most of those were relaxed by a learned potential and then loosely by DFT, which in a few left the potential's cell as it was.", "In our tests the cohesive energies of 22 transition metals missed by 0.4 eV per atom on average, and a compound carries its elements' errors in proportion.", "Without spin–orbit coupling, which lowers free atoms of Tl, Pb, Bi and Po, the cohesive energy is too high.", "The density takes Po's mass number as 209.", "The states at the Fermi level are averaged over about 0.1 eV.", "Nearly all the compounds of Po from which the hull is built are copies of like elements' compounds, so a missing competing phase is likelier than usual.", "Polonium has no stable isotope, so this crystal is radioactive."], "caution": "Some of these results are doubtful; see the notes after them.", "structure": {"cell": {"a": 4.171, "c": 5.358}, "sites": [["Ni", "2a", 0, 0, 0], ["Po", "2c", "1/3", "2/3", 0.25]], "relaxed_in": "r²SCAN", "before_relaxation": {"source": "a calculated one from the Materials Cloud three-dimensional crystals database, as copied in the data set Massive Atomic Diversity", "space_group": "P6_3/mmc", "cell": {"a": 4.157, "c": 5.254}, "sites": [["Ni", "2a", 0, 0, 0], ["Po", "2c", "1/3", "2/3", 0.25]]}}, "values": {"formation_energy_eV_per_atom": 0.04, "energy_above_hull_meV_per_atom": 102, "cohesive_energy_eV_per_atom": 3.37, "band_gap_eV": 0.0, "states_at_fermi_level_per_eV_per_atom": 0.6, "unenhanced_sommerfeld_coefficient_mJ_per_K2_per_mol_of_atoms": 1.42, "density_g_per_cm3": 11.01, "volume_Å3_per_atom": 20.18, "magnetic_order": "none", "formation_energy_with_spin_orbit_eV_per_atom": 0.138, "band_gap_with_spin_orbit_eV": 0.0, "states_at_fermi_level_with_spin_orbit_per_eV_per_atom": 0.61, "dimensions_of_bonding": 3, "is_polar": false, "nearest_neighbours_Å": {"Ni–Ni": 2.68, "Ni–Po": 2.76}, "neighbours": {"Ni": "2 Ni at 2.68 Å and 6 Po at 2.76 Å", "Po": "6 Ni at 2.76 Å"}, "shortest_distances_of_other_pairs_Å": {"Po–Po": 3.6}, "lowest_mixture_of_other_formulas": [{"formula": "NiPo2", "space_group": "P-3m1", "share_of_atoms": 0.75, "formation_energy_eV_per_atom": -0.084, "structure_is_by_analogy": true}, {"formula": "Ni", "share_of_atoms": 0.25}], "energy_above_that_mixture_meV_per_atom": 102}, "notes_on_the_results": {"notes": ["One compound that might be among its lowest competing phases, Ni₂₃Po₄₂ (structure by analogy, space group P-1, with 65 atoms in its primitive cell), went uncalculated, so the energy above the hull may be too low.", "The formation energy is relative to ferromagnetic fcc Ni and simple cubic Po.", "Another structure of this formula, one built by analogy with a form of NiTe, in space group R-3m, lies 10 meV per atom below the crystal. That structure has a formation energy of 0.030 eV per atom and 23.5 Å³ per atom, and is listed with 4 atoms in its primitive cell. On its own mesh of k-points, that structure's gap is zero in r²SCAN.", "The relaxed crystal is itself among the listed phases, one built by analogy with a form of NiTe.", "No lower state came from starting with parallel or opposed spins."]}, "run_times": {"relaxation_and_ground_state": ["Our DFT code, r²SCAN single point, 12 runs: from 5 s (4 atoms, 567 k-points, light settings) to 58 s (8 atoms, 350 k-points, spin-polarised, light settings) on 4 vCPUs (AMD EPYC), summing to 4.7 min.", "Our DFT code, r²SCAN single point (8 atoms, 432 k-points, spin-polarised, light settings): 35 s on 16 vCPUs (AMD EPYC).", "Our DFT code, r²SCAN relaxation (4 atoms, 567 k-points, 11 steps): 52 s on 4 vCPUs (AMD EPYC).", "Our DFT code, r²SCAN relaxation (4 atoms, 3,328 k-points, 9 steps): 45 s on 16 vCPUs (AMD EPYC).", "Our DFT code, r²SCAN single point with band energies (4 atoms, 800 k-points, bands at 218 k-points): 15 s on 4 vCPUs (AMD EPYC).", "Our DFT code, r²SCAN single point with density of states (4 atoms, 2,156 k-points): 22 s on 4 vCPUs (AMD EPYC).", "Our DFT code, r²SCAN+SOC single point with density of states (4 atoms, 2,156 k-points): 45 s on 16 vCPUs (AMD EPYC).", "Together these used 58 vCPU-minutes."]}}